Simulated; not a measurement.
{"formula": "K2SiF6", "space_group": "Fm-3m", "property": "phonon spectrum", "method": {"name": "harmonic phonons by finite displacements in r²SCAN", "program": "The DFT code for the forces and phonopy 4.13 for the interpolation, with our own scripts for the force constants and sums", "known_error": "In our tests of r²SCAN on insulators without moments, the highest optical frequency at Γ, without any longitudinal shift, was typically 1.3% from the measured one (91 crystals) and the entropy at 298 K 1.2% (62), with nine in ten within about 6 and 4%, but one soft polar mode was 30% too low."}, "notes": ["The force constants are from frozen waves at 8 distinct wavevectors, on a superlattice that is at least 22 Å across.", "The LO–TO splitting is from Born charges and ε∞ found by perturbation theory with r²SCAN.", "The optical frequencies at Γ are without the shift of the longitudinal modes.", "The sums over the modes are given whether or not the crystal survives to each temperature, and leave out anharmonicity and thermal expansion.", "An instability between the calculated wavevectors could be missed, as could a weak one to a uniform strain.", "The Debye temperature is that of a Debye spectrum with the same mean frequency, and can lie far from the usual one, which rests on the sound waves.", "The dispersion's lines are in the reciprocal axes of the conventional cell, and run from Γ up to the wave that doubles the primitive cell. At ζ = 0 the longitudinal modes have their shift for that direction.", "The remaining notes are on the crystal's structure and ground state.", "The gap of a halide in r²SCAN is typically 25 to 35% too narrow, by our tests."], "values": {"has_imaginary_modes": false, "highest_frequency_cm-1": 807, "optical_frequencies_at_gamma_cm-1": [68, 68, 68, 126, 126, 126, 130, 130, 130, 265, 265, 265, 402, 402, 402, 473, 473, 473, 481, 481, 648, 732, 732, 732], "highest_longitudinal_frequency_at_gamma_cm-1": 807, "frequencies_at_zone_boundary_cm-1": {"L": [51, 51, 78, 80, 80, 112, 120, 120, 124, 132, 132, 146, 263, 269, 269, 400, 400, 409, 474, 474, 487, 490, 490, 647, 726, 726, 801], "X": [71, 75, 75, 82, 82, 100, 110, 110, 113, 138, 138, 163, 268, 268, 268, 398, 398, 409, 476, 476, 480, 487, 515, 647, 738, 738, 765]}, "dispersion_cm-1": {"(ζ, 0, 0)": {"ζ = 0": [0, 0, 0, 68, 68, 68, 126, 126, 126, 131, 131, 188, 265, 265, 265, 402, 402, 402, 473, 473, 481, 481, 487, 648, 732, 732, 807], "ζ = 1/2": [43, 43, 69, 73, 80, 80, 114, 118, 118, 135, 135, 179, 266, 266, 267, 400, 400, 406, 474, 474, 481, 487, 497, 648, 735, 735, 788], "ζ = 1": [71, 75, 75, 82, 82, 100, 110, 110, 113, 138, 138, 163, 268, 268, 268, 398, 398, 409, 476, 476, 480, 487, 515, 647, 738, 738, 765]}, "(ζ, ζ, 0)": {"ζ = 0": [0, 0, 0, 68, 68, 68, 126, 126, 126, 131, 131, 188, 265, 265, 265, 402, 402, 402, 473, 473, 481, 481, 487, 648, 732, 732, 807], "ζ = 1/2": [52, 65, 78, 80, 81, 92, 113, 115, 126, 130, 134, 162, 265, 267, 270, 400, 403, 403, 474, 478, 484, 490, 492, 647, 726, 743, 785], "ζ = 1": [71, 75, 75, 82, 82, 100, 110, 110, 113, 138, 138, 163, 268, 268, 268, 398, 398, 409, 476, 476, 480, 487, 515, 647, 738, 738, 765]}, "(ζ, ζ, ζ)": {"ζ = 0": [0, 0, 0, 68, 68, 68, 126, 126, 126, 131, 131, 188, 265, 265, 265, 402, 402, 402, 473, 473, 481, 481, 487, 648, 732, 732, 807], "ζ = 1/4": [34, 34, 67, 73, 75, 75, 122, 122, 124, 132, 132, 174, 264, 267, 267, 401, 401, 406, 473, 473, 485, 485, 487, 648, 729, 729, 804], "ζ = 1/2": [51, 51, 78, 80, 80, 112, 120, 120, 124, 132, 132, 146, 263, 269, 269, 400, 400, 409, 474, 474, 487, 490, 490, 647, 726, 726, 801]}}, "density_of_states": {"bin_width_cm-1": 50, "percent_of_modes": [2, 19, 20, 4, 0, 11, 0, 3, 8, 17, 1, 0, 4, 0, 7, 4, 0]}, "mean_frequency_cm-1": 317, "mean_frequency_by_element_cm-1": {"K": 121, "Si": 568, "F": 340}, "debye_temperature_of_the_mean_frequency_K": 608, "widest_gap_cm-1": 132, "branch_groups": [{"branches": 12, "range_cm-1": [0, 188], "kinetic_energy_percent": {"K": 50, "F": 45}}, {"branches": 3, "range_cm-1": [263, 270], "kinetic_energy_percent": {"F": 100}}, {"branches": 3, "range_cm-1": [398, 409], "kinetic_energy_percent": {"F": 100}}, {"branches": 5, "range_cm-1": [473, 515], "kinetic_energy_percent": {"F": 91}}, {"branches": 1, "range_cm-1": [647, 648], "kinetic_energy_percent": {"F": 100}}, {"branches": 3, "range_cm-1": [725, 807], "kinetic_energy_percent": {"Si": 63, "F": 37}}], "zero_point_energy_meV_per_atom": 58.9, "vibrational_free_energy_meV_per_atom": {"50 K": 58, "100 K": 55, "200 K": 41, "298 K": 19, "600 K": -87, "1000 K": -283}, "vibrational_entropy_J_per_K_mol_atoms": {"50 K": 3.2, "100 K": 8.9, "200 K": 18.2, "298 K": 25.5, "600 K": 40.7, "1000 K": 52.9}, "isochoric_heat_capacity_J_per_K_mol_atoms": {"50 K": 5.9, "100 K": 10.6, "200 K": 16.5, "298 K": 19.8, "600 K": 23.3, "1000 K": 24.3}, "isochoric_specific_heat_at_298_K_J_per_g_K": 0.807, "mean_on_site_force_constant_N_per_m": {"K": 37, "Si": 653, "F": 177}, "rms_displacement_along_one_axis_at_298_K_Å": {"K": 0.143, "Si": 0.121, "F": 0.158}, "rms_displacement_along_one_axis_at_0_K_Å": {"K": 0.063, "Si": 0.05, "F": 0.071}}, "measured": ["The measured highest infrared-active phonon that isn't an LO mode is 722 cm⁻¹, at room temperature, by infrared spectroscopy (Parker et al., Inorganic Chemistry, 2022).", "A measured frequency includes anharmonicity, which a harmonic one leaves out, and a mode that the measurement doesn't see can lie higher.", "Measured: highest zone-centre phonon 722 cm⁻¹ (cubic, powder, infrared and INS).", "Measured: standard entropy 226 J/(mol K) (298 K).", "Measured: standard entropy 225.9 J/(mol K) (298 K)."], "structure": {"cell": {"a": 8.041}, "sites": [["K", "8c", 0.25, 0.25, 0.25], ["Si", "4a", 0, 0, 0], ["F", "24e", 0.2109, 0, 0]], "relaxed_in": "r²SCAN", "starting_structure": "a measured one from the Crystallography Open Database"}, "ground_state": {"method": "r²SCAN", "program": "dft", "energy_above_hull_meV_per_atom": 0, "magnetic_order": "none"}, "notes_on_the_results": {"notes": ["The zone's boundary is listed only where a wave doubles the cell. The softest mode there has 56% of its kinetic energy on F, 28% on K and 16% on Si, and moves the atoms mostly across the wavevector."]}, "run_times": {"this_property": ["r²SCAN single point, 12 runs: from 8 s (9 atoms, 4×4×4 k-mesh) to 16 s (18 atoms, 32 k-points) on 4 vCPUs (AMD EPYC), summing to 2.5 min.", "r²SCAN single point, 24 runs (36 atoms, 16 k-points): 8 to 15 s each on 16 vCPUs (AMD EPYC), summing to 4.5 min.", "r²SCAN DFPT permittivity and Born charges with their ground state (9 atoms, 4×4×4 k-mesh, further k-points of its own for the field's response): 11 s on 4 vCPUs (Intel Xeon 6975P-C).", "phonopy, phonon spectrum and thermal properties from given force constants (9 atoms): 2 s on 4 vCPUs (AMD EPYC).", "phonopy, phonon density of states from given force constants (9 atoms): 3 s on 4 vCPUs (AMD EPYC).", "phonopy, phonon dispersion from given force constants (9 atoms): 2 s on 4 vCPUs (AMD EPYC).", "Together these used 84 vCPU-minutes."]}}